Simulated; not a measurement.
{"formula": "Al2O3", "space_group": "R-3c", "property": "effective masses", "method": {"name": "r²SCAN without spin–orbit coupling or phonons, as the bare bands' conductivity masses, averaged over each edge's carriers at 300 K", "program": "The DFT code and BoltzTraP2 26.3.1"}, "notes": ["A carrier's mass is the harmonic mean over directions.", "The distance to the next band is the least at one k-point, among the states within 0.1 eV of the edge.", "The remaining notes are on the crystal's structure and ground state.", "The gap in r²SCAN is typically 20 to 30% too narrow, by our tests."], "caution": "Some of these results are doubtful; see the notes after them.", "values": {"electron_mass_mₑ": 0.4, "electron_masses_by_direction_mₑ": {"in the ab plane": 0.39, "along c": 0.42}, "electron_density_of_states_mass_mₑ": 0.4, "effective_density_of_conduction_states_at_300_K_per_cm3": 6.3e+18, "conduction_bottom_at": "Γ", "distance_to_the_next_conduction_band_eV": 2.91, "hole_mass_mₑ": 3.4, "hole_masses_by_direction_mₑ": {"in the ab plane": 4.7, "along c": 2.1}, "hole_density_of_states_mass_mₑ": 5.6, "effective_density_of_valence_states_at_300_K_per_cm3": 3.3e+20, "valence_top_at": "Γ", "distance_to_the_next_valence_band_eV": 0.0}, "structure": {"cell": {"a": 4.759, "c": 12.995}, "sites": [["Al", "12c", 0, 0, 0.1481], ["O", "18e", 0.3064, 0, 0.25]], "relaxed_in": "r²SCAN", "starting_structure": "a measured one from the Crystallography Open Database"}, "ground_state": {"method": "r²SCAN", "program": "dft", "energy_above_hull_meV_per_atom": 0, "magnetic_order": "none"}, "notes_on_the_results": {"on_the_method": {"known_error": "We have no test on bands as narrow as its holes', whose masses depend strongly on the functional, and whose real carriers often hop as small polarons, while in our tests the electrons' masses of 12 semiconductors were 8% off HSE06's."}}, "run_times": {"this_property": ["r²SCAN single point with band energies, 3 runs (10 atoms, 100 k-points): from 4 s (bands at 6 k-points) to 7 s (bands at 148 k-points) on 4 vCPUs (Intel Xeon), summing to 16 s.", "r²SCAN single point with band energies, 3 runs (10 atoms, 100 k-points): from 2 s (bands at 282 k-points) to 5 s (bands at 320 k-points) on 16 vCPUs (AMD EPYC), summing to 10 s.", "BoltzTraP2, band interpolation and Boltzmann transport (10 atoms, 5 bands, 497 irreducible k-points): 54 s on 4 vCPUs (AMD EPYC).", "Together these used 7.3 vCPU-minutes."]}}